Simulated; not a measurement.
{"series": "Core levels after adsorption of the β-diketones on Ir(111), with a quarter layer of O in fcc hollows (2×2)", "what_changes": "the end groups", "about": "These values are gathered from the members' own records, and the series may have further members that aren't given here. A pair of members is compared in the methods that have both. The methods disagree on it if two put it in opposite orders, each by more than any stated margin, and it's otherwise too close to tell if one is within that margin. Signs are counted likewise. A percentage is null where the mean size is within the margin. Agreement between methods doesn't show that they're right.", "quantities": [{"quantity": "O 1s binding energy from the Fermi level, in eV", "methods_and_checks": ["Plane-wave PAW DFT in VASP 6.6.1, as the difference of total energies with and without a core hole, corrected on a surface for the hole's periodic images. Each functional takes the same structure, which r²SCAN+rVV10 in our DFT code relaxed, mostly from a learned potential's proposal. Each element's binding energies are tied to one measured line, so the functionals' agreement on their size shows little, and it's their changes between members that test them. The runs have a frozen core, and on our test molecules r²SCAN's 2p shifts of Al, Si, P and S were on average 6 to 7% larger than all-electron PySCF's, by up to 0.6 eV, and some metals' were off by as large a share or more. A small shift whose initial- and final-state parts nearly cancel can be off by a larger one. A member with unlike atoms of an element gives the sort that its note names. Unless the quantity names an element, that atom can be of another element from one member to the next, as the one that binds comes first. Outside metals each face has its own zero, its vacuum level, so a change of binding energy between faces includes that of their potentials, and spectra wouldn't show it as it stands. Members can differ in their site and coverage, and their own records have the known errors."], "members": [{"member": "Hacac", "note": "1s of O in Hacac, bonded to H and C, and to Ir of the surface; its sort is unchecked against measurements", "r²SCAN": 531.45, "RPBE": 531.52, "PBEsol": 531.6}, {"member": "Hhfac", "note": "1s of O in Hhfac, bonded to H and C, and to Ir of the surface; its sort is unchecked against measurements", "r²SCAN": 532.64, "RPBE": 532.63, "PBEsol": 532.7}], "agreement": {"margin": 0.1, "all methods": {"on_each_member's_sign": {"agree": 2, "disagree": 0}, "on_each_pair's_order": {"agree": 1, "disagree": 0}}, "RPBE against r²SCAN": {"on_each_member's_sign": {"agree": 2, "disagree": 0}, "on_each_pair's_order": {"agree": 1, "disagree": 0}, "mean_difference": 0.03, "mean_absolute_difference_as_percent_of_the_mean_size": 0.0, "mean_absolute_difference_in_changes_between_members_as_percent_of_their_mean_size": 6.7}, "PBEsol against r²SCAN": {"on_each_member's_sign": {"agree": 2, "disagree": 0}, "on_each_pair's_order": {"agree": 1, "disagree": 0}, "mean_difference": 0.105, "mean_absolute_difference_as_percent_of_the_mean_size": 0.0, "mean_absolute_difference_in_changes_between_members_as_percent_of_their_mean_size": 7.6}}}, {"quantity": "shift of the named atom's line from the free molecule's, in eV", "methods_and_checks": ["Plane-wave PAW DFT in VASP 6.6.1, as the difference of total energies with and without a core hole, corrected on a surface for the hole's periodic images. Each functional takes the same structure, which r²SCAN+rVV10 in our DFT code relaxed, mostly from a learned potential's proposal. Each element's binding energies are tied to one measured line, so the functionals' agreement on their size shows little, and it's their changes between members that test them. The runs have a frozen core, and on our test molecules r²SCAN's 2p shifts of Al, Si, P and S were on average 6 to 7% larger than all-electron PySCF's, by up to 0.6 eV, and some metals' were off by as large a share or more. A small shift whose initial- and final-state parts nearly cancel can be off by a larger one. A member with unlike atoms of an element gives the sort that its note names. Unless the quantity names an element, that atom can be of another element from one member to the next, as the one that binds comes first. Outside metals each face has its own zero, its vacuum level, so a change of binding energy between faces includes that of their potentials, and spectra wouldn't show it as it stands. Members can differ in their site and coverage, and their own records have the known errors."], "members": [{"member": "Hacac", "note": "1s of O in Hacac, bonded to H and C, and to Ir of the surface; counted from free Hacac's O bonded to H and C; its sort is unchecked against measurements", "r²SCAN": -1.52, "RPBE": -1.59, "PBEsol": -1.38}, {"member": "Hhfac", "note": "1s of O in Hhfac, bonded to H and C, and to Ir of the surface; counted from free Hhfac's O bonded to H and C; its sort is unchecked against measurements", "r²SCAN": -2.08, "RPBE": -2.12, "PBEsol": -1.96}], "agreement": {"margin": 0.1, "all methods": {"on_each_member's_sign": {"agree": 2, "disagree": 0}, "on_each_pair's_order": {"agree": 1, "disagree": 0}}, "RPBE against r²SCAN": {"on_each_member's_sign": {"agree": 2, "disagree": 0}, "on_each_pair's_order": {"agree": 1, "disagree": 0}, "mean_difference": -0.055, "mean_absolute_difference_as_percent_of_the_mean_size": 3.1, "mean_absolute_difference_in_changes_between_members_as_percent_of_their_mean_size": 5.4}, "PBEsol against r²SCAN": {"on_each_member's_sign": {"agree": 2, "disagree": 0}, "on_each_pair's_order": {"agree": 1, "disagree": 0}, "mean_difference": 0.13, "mean_absolute_difference_as_percent_of_the_mean_size": 7.2, "mean_absolute_difference_in_changes_between_members_as_percent_of_their_mean_size": 3.6}}}, {"quantity": "C 1s binding energy from the Fermi level, in eV", "methods_and_checks": ["Plane-wave PAW DFT in VASP 6.6.1, as the difference of total energies with and without a core hole, corrected on a surface for the hole's periodic images. Each functional takes the same structure, which r²SCAN+rVV10 in our DFT code relaxed, mostly from a learned potential's proposal. Each element's binding energies are tied to one measured line, so the functionals' agreement on their size shows little, and it's their changes between members that test them. The runs have a frozen core, and on our test molecules r²SCAN's 2p shifts of Al, Si, P and S were on average 6 to 7% larger than all-electron PySCF's, by up to 0.6 eV, and some metals' were off by as large a share or more. A small shift whose initial- and final-state parts nearly cancel can be off by a larger one. A member with unlike atoms of an element gives the sort that its note names. Unless the quantity names an element, that atom can be of another element from one member to the next, as the one that binds comes first. Outside metals each face has its own zero, its vacuum level, so a change of binding energy between faces includes that of their potentials, and spectra wouldn't show it as it stands. Members can differ in their site and coverage, and their own records have the known errors."], "members": [{"member": "Hacac", "note": "1s of C in Hacac, bonded to H and 2 C, and to Ir of the surface; its sort is unchecked against measurements", "r²SCAN": 283.33, "RPBE": 283.45, "PBEsol": 283.56}, {"member": "Hhfac", "note": "1s of C in Hhfac, bonded to H and 2 C, and to Ir of the surface; its sort is unchecked against measurements", "r²SCAN": 283.99, "RPBE": 284.04, "PBEsol": 284.14}], "agreement": {"margin": 0.1, "all methods": {"on_each_member's_sign": {"agree": 2, "disagree": 0}, "on_each_pair's_order": {"agree": 1, "disagree": 0}}, "RPBE against r²SCAN": {"on_each_member's_sign": {"agree": 2, "disagree": 0}, "on_each_pair's_order": {"agree": 1, "disagree": 0}, "mean_difference": 0.085, "mean_absolute_difference_as_percent_of_the_mean_size": 0.0, "mean_absolute_difference_in_changes_between_members_as_percent_of_their_mean_size": 10.6}, "PBEsol against r²SCAN": {"on_each_member's_sign": {"agree": 2, "disagree": 0}, "on_each_pair's_order": {"agree": 1, "disagree": 0}, "mean_difference": 0.19, "mean_absolute_difference_as_percent_of_the_mean_size": 0.1, "mean_absolute_difference_in_changes_between_members_as_percent_of_their_mean_size": 12.1}}}, {"quantity": "shift from the substrate's own line, of a surface atom that the species has changed, in eV", "methods_and_checks": ["Plane-wave PAW DFT in VASP 6.6.1, as the difference of total energies with and without a core hole, corrected on a surface for the hole's periodic images. Each functional takes the same structure, which r²SCAN+rVV10 in our DFT code relaxed, mostly from a learned potential's proposal. Each element's binding energies are tied to one measured line, so the functionals' agreement on their size shows little, and it's their changes between members that test them. The runs have a frozen core, and on our test molecules r²SCAN's 2p shifts of Al, Si, P and S were on average 6 to 7% larger than all-electron PySCF's, by up to 0.6 eV, and some metals' were off by as large a share or more. A small shift whose initial- and final-state parts nearly cancel can be off by a larger one. A member with unlike atoms of an element gives the sort that its note names. Unless the quantity names an element, that atom can be of another element from one member to the next, as the one that binds comes first. Outside metals each face has its own zero, its vacuum level, so a change of binding energy between faces includes that of their potentials, and spectra wouldn't show it as it stands. Members can differ in their site and coverage, and their own records have the known errors."], "members": [{"member": "Hacac", "note": "4f7/2 of surface Ir bonded to 9 Ir, and to O of the species; its sort is unchecked against measurements", "r²SCAN": 0.02, "RPBE": 0.0, "PBEsol": 0.01}, {"member": "Hhfac", "note": "4f7/2 of surface Ir bonded to 9 Ir, and to O of the species; its sort is unchecked against measurements", "r²SCAN": -0.3, "RPBE": -0.3, "PBEsol": -0.28}], "agreement": {"margin": 0.1, "all methods": {"on_each_member's_sign": {"agree": 1, "disagree": 0, "too_close_to_tell": 1}, "on_each_pair's_order": {"agree": 1, "disagree": 0}}, "RPBE against r²SCAN": {"on_each_member's_sign": {"agree": 1, "disagree": 0, "too_close_to_tell": 1}, "on_each_pair's_order": {"agree": 1, "disagree": 0}, "mean_difference": -0.01, "mean_absolute_difference_as_percent_of_the_mean_size": 6.2, "mean_absolute_difference_in_changes_between_members_as_percent_of_their_mean_size": 6.2}, "PBEsol against r²SCAN": {"on_each_member's_sign": {"agree": 1, "disagree": 0, "too_close_to_tell": 1}, "on_each_pair's_order": {"agree": 1, "disagree": 0}, "mean_difference": 0.005, "mean_absolute_difference_as_percent_of_the_mean_size": 9.4, "mean_absolute_difference_in_changes_between_members_as_percent_of_their_mean_size": 9.4}}}]}